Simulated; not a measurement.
{"formula": "Co2AlO4", "space_group": "Imma", "property": "electronic permittivity and Born charges", "method": {"name": "HSE06 perturbation theory, with the ions held, on the structure from r²SCAN+U (U = 2.3 eV on Co), in its magnetic order and averaged over that order's domains", "program": "dft", "known_error": "In our tests of HSE06 on 15 magnetic insulators, beside four in which it gave no value or didn't finish, the electronic permittivity was typically 6% from the measured one, and no crystal's mean error was much over 10%, except in two compounds of Eu, whose values were 20 and 51% too high."}, "notes": ["The indices and the reflectance, at normal incidence, hold well below the gap and above the vibrations, and the polarisability is by Clausius and Mossotti's relation. A single permittivity is a mean over directions, and the single index and the reflectance follow from the mean electronic permittivity. The principal indices are listed lowest first, and the birefringence is their spread.", "Tensors have x along a and y in the plane of a and b, and a Born tensor is that of the atom at its site's listed position, with a row for each direction of the field. An element's sites are numbered in the structure's order.", "The structure's stability wasn't tested in HSE06.", "The remaining notes are on the crystal's structure and ground state.", "In our tests on oxides, the gap in r²SCAN with a U missed measured ones by 0.5 eV on average, and was about as often too wide as too narrow.", "r²SCAN+U can choose the wrong magnetic order, or give one to a crystal that really has none."], "values": {"electronic_permittivity": 4.53, "refractive_index": 2.13, "principal_refractive_indices": [2.083, 2.114, 2.184], "birefringence": 0.101, "reflectance_below_the_gap": 0.13, "electronic_polarisability_Å3_per_formula_unit": 8.56, "electronic_permittivity_tensor": [[4.34, 0, 0], [0, 4.77, 0], [0, 0, 4.47]], "born_charges_e": [{"site": "Co1", "mean": 2.39, "tensor": [[1.79, 0, 0], [0, 3.14, 0.51], [0, 0.38, 2.24]]}, {"site": "Co2", "mean": 2.25, "tensor": [[2.43, 0, 0], [0, 2.05, 0], [0, 0, 2.27]]}, {"site": "Al", "mean": 3.01, "tensor": [[3.06, 0, 0.79], [0, 2.97, 0], [1.0, 0, 2.99]]}, {"site": "O1", "mean": -1.93, "tensor": [[-1.57, 0, 0], [0, -1.92, 0.03], [0, 0.12, -2.29]]}, {"site": "O2", "mean": -1.9, "tensor": [[-2.08, 0, 0.08], [0, -2.16, 0], [0.03, 0, -1.46]]}]}, "structure": {"cell": {"a": 5.706, "b": 5.75, "c": 8.087}, "sites": [["Co", "4a", 0, 0, 0], ["Co", "4e", 0, 0.25, 0.6271], ["Al", "4c", 0.25, 0.25, 0.25], ["O", "8h", 0, 0.0308, 0.2379], ["O", "8i", 0.2238, 0.25, 0.0157]], "relaxed_in": "r²SCAN+U (U = 2.3 eV on Co)", "starting_structure": "a calculated one from the Materials Project"}, "ground_state": {"method": "r²SCAN+U", "program": "dft", "energy_above_hull_meV_per_atom": 0, "magnetic_order": "antiferromagnetic"}, "run_times": {"this_property": ["HSE06 single point (28 atoms, 18 k-points, spin-polarised): 5.0 min on 16 vCPUs (AMD EPYC).", "HSE06 DFPT permittivity and Born charges with their ground state (28 atoms, 18 k-points, further k-points of its own for the field's response, spin-polarised): 3.8 min on 32 vCPUs (AMD EPYC).", "Together these used 3.4 vCPU-hours."]}}